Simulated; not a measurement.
{"formula": "ZrNb2Ga4", "space_group": "I4/mmm", "property": "orbital make-up of the electronic states", "method": {"name": "r²SCAN, with Löwdin's projections of the states", "program": "our DFT code", "known_error": "In our tests on 61 crystals, our DFT code and VASP agreed within 0.05 eV on a centre and 1 point on a share nine times in ten, but another choice of orbitals often changes a share by 10 to 60% of itself, and typically moves a centre by 0.1 eV, or by 0.3 for an early metal's d and 0.7 for a metal's p."}, "notes": ["Our DFT code projects the states on free atoms' orbitals, made orthogonal by Löwdin's method, and our own script averages over energy, so counts and shares are approximate.", "A shell's centre is the mean energy of the middle 80% of its filled states, over all its element's atoms, and its marks are the means around their 10% and 90% points. Its count includes its share of the bonds, so a formally empty shell has one too.", "Energies are from the Fermi level, and states are counted down to −17 eV. A shell may have gaps between its marks, so its centre is a mean and needn't be a level. Weight in a distant band can pull a mark far out, and the centre too.", "Densities of states are of both spins, and are converged to about 5%, except beside narrow peaks and in dips. Those at the Fermi level are averaged over about 0.1 eV, so beside a steep edge they take in its tail.", "The rest of the states lies in shells that aren't named, such as most elements' outer s, or in no orbital, as between the atoms. Most metals' empty p shells aren't projected on, so their neighbours' counts and shares take in part of that weight."], "structure": {"cell": {"a": 6.579, "c": 5.52}, "sites": [["Zr", "2a", 0, 0, 0], ["Nb", "4d", 0, 0.5, 0.25], ["Ga", "8h", 0.3041, 0.3041, 0]], "relaxed_in": "r²SCAN", "starting_structure": "a calculated one from the Alexandria database"}, "values": {"filled_shells": {"Zr 4d": {"electrons_per_atom": 3.0, "centre_eV": -1.91, "lower_mark_eV": -5.9, "upper_mark_eV": -0.5}, "Nb 4d": {"electrons_per_atom": 4.4, "centre_eV": -2.32, "lower_mark_eV": -5.8, "upper_mark_eV": -0.7}, "Ga 4s": {"electrons_per_atom": 1.0, "centre_eV": -7.22, "lower_mark_eV": -9.7, "upper_mark_eV": -3.4}, "Ga 4p": {"electrons_per_atom": 2.2, "centre_eV": -3.42, "lower_mark_eV": -7.8, "upper_mark_eV": -1.2}}, "states_at_the_fermi_level_per_eV_per_atom": 0.21, "mean_states_per_eV_per_atom_in_ranges_from_the_fermi_level": {"−1.5 to 0 eV": 0.59, "−0.3 to 0 eV": 0.23, "0 to 0.3 eV": 0.29, "0 to 1.5 eV": 0.46}, "shares_at_the_fermi_level_percent": {"Nb 4d": 51, "Zr 4d": 27, "Ga 4p": 14, "Ga 4s": 4, "the rest": 3}, "states_at_the_fermi_level_per_eV_per_atom_of_its_element": {"Zr 4d": 0.39, "Nb 4d": 0.37, "Ga 4s": 0.014, "Ga 4p": 0.052}}, "ground_state": {"method": "r²SCAN", "program": "our DFT code", "energy_above_hull_meV_per_atom": 10, "magnetic_order": "none"}, "notes_on_the_results": {"notes": ["Within 1.5 eV of the Fermi level the density of states, per eV and atom and averaged over about 0.1 eV, is highest (1.02) at the lower end of that range. Within 1.5 eV of the Fermi level it is lowest (0.18) at −0.05 eV."]}, "run_times": {"this_property": ["Our DFT code, r²SCAN single point with density of states (7 atoms, 9×9×9 k-mesh, 16×16×16 k-mesh for the density of states): 15 s on 16 vCPUs (AMD EPYC)."]}}